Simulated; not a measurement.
{"formula": "BaMg3Sn2", "space_group": "C2/m", "property": "Seebeck coefficient against doping and temperature", "of": {"carriers": "electrons"}, "method": {"name": "Boltzmann equation at a constant relaxation time, on HSE06's bands with spin–orbit coupling, as our own script fitted them to its levels and r²SCAN's", "program": "The DFT code and BoltzTraP2 26.3.1", "known_error": "In our tests on five undoped semimetals at 300 K, it had the wrong sign in two, and missed the measured coefficients by 8 to 79 μV/K, while it gave another, Fe₂VAl, a false gap of about 1 eV. In later tests with the DFT code on ScAs and WSi₂, whose bands overlap by over 1 eV, it had the right signs, and missed their small coefficients by up to 7 μV/K. Our only test on a doped crystal whose bands overlap by over 0.1 eV in r²SCAN was Cu₃SbSe₄, which is really a semiconductor, and there it missed measured coefficients by up to 370 μV/K. Our checks add no k-points between the lines that a note describes, so a value can occasionally be off by several times what they show, above all where many bands cross near an edge, as in a supercell."}, "notes": ["Each mass is that of one parabolic band with as many electrons and the same conductivity or Seebeck coefficient. Those are of the electrons alone, and count the undoped crystal's own among them.", "The values without an axis are for grains of all orientations side by side. In so low a symmetry the axes are the conductivity's principal ones, which are found anew at each doping and temperature.", "While one sign of carrier conducts, the coefficient depends on how the relaxation time changes with energy, and not on its length. The second set of values has scattering in proportion to the density of states, which in doped crystals missed measurements by more, nearly always falling short, and sometimes had the wrong sign. Among undoped semimetals it had the measured sign in CoSi, NbP, NbAs, TaAs and ScAs, but on r²SCAN's bands not in Fe₂VAl.", "Doping only moves the Fermi level in the static crystal's bands, which is crude at 10²¹ per cm³. Phonon drag and polarons are left out, and whether the crystal can be so doped or so heated isn't calculated."], "caution": "Some of these results are doubtful; see the notes after them.", "values": {"net_doping_per_cm3": [1e+18, 1e+19, 1e+20, 1e+21], "seebeck_coefficient_microvolt_per_K": {"300 K": [13, 13, 13, -9], "600 K": [19, 19, 17, -10], "900 K": [20, 20, 18, -11]}, "seebeck_coefficient_with_scattering_by_density_of_states_microvolt_per_K": {"300 K": [13, 13, 14, -11], "600 K": [23, 23, 22, -4], "900 K": [28, 28, 26, 4]}, "seebeck_coefficient_by_axis_microvolt_per_K": {"best conducting": {"300 K": [16, 15, 14, -11], "600 K": [23, 23, 21, -5], "900 K": [29, 28, 26, 4]}, "second": {"300 K": [13, 13, 17, -32], "600 K": [23, 23, 28, -52], "900 K": [-7, -8, -14, -64]}, "third": {"300 K": [8, 8, 5, 47], "600 K": [3, 2, -4, 53], "900 K": [28, 28, 31, 40]}}, "conductivity_over_relaxation_time_1e18_per_ohm_m_s": {"300 K": [72, 72, 70, 67], "600 K": [75, 75, 73, 71], "900 K": [79, 79, 78, 76]}, "conductivity_over_relaxation_time_by_axis_1e18_per_ohm_m_s": {"best conducting": {"300 K": [120, 120, 120, 120], "600 K": [130, 130, 130, 120], "900 K": [140, 140, 130, 130]}, "second": {"300 K": [53, 53, 52, 55], "600 K": [49, 49, 48, 60], "900 K": [53, 53, 54, 67]}, "third": {"300 K": [42, 42, 41, 28], "600 K": [47, 46, 46, 31], "900 K": [46, 46, 45, 34]}}, "undoped_seebeck_coefficient_microvolt_per_K": {"300 K": 14, "600 K": 19, "900 K": 20}, "undoped_seebeck_coefficient_with_scattering_by_density_of_states_microvolt_per_K": {"300 K": 13, "600 K": 23, "900 K": 28}, "undoped_seebeck_coefficient_by_axis_microvolt_per_K": {"best conducting": {"300 K": 16, "600 K": 23, "900 K": 29}, "second": {"300 K": 13, "600 K": 23, "900 K": -7}, "third": {"300 K": 8, "600 K": 3, "900 K": 28}}, "undoped_conductivity_over_relaxation_time_1e18_per_ohm_m_s": {"300 K": 72, "600 K": 75, "900 K": 79}, "undoped_conductivity_over_relaxation_time_by_axis_1e18_per_ohm_m_s": {"best conducting": {"300 K": 120, "600 K": 130, "900 K": 140}, "second": {"300 K": 53, "600 K": 49, "900 K": 53}, "third": {"300 K": 42, "600 K": 47, "900 K": 46}}, "undoped_carriers_of_each_sign_per_cm3": {"300 K": 3.2e+20, "600 K": 3.9e+20, "900 K": 4.8e+20}, "fermi_level_above_the_conduction_band_bottom_eV": {"300 K": [0.22, 0.22, 0.24, 0.36], "600 K": [0.22, 0.22, 0.24, 0.36], "900 K": [0.22, 0.22, 0.23, 0.36]}, "conductivity_mass_in_electron_masses": {"300 K": [0.25, 0.25, 0.26, 0.45], "600 K": [0.3, 0.3, 0.32, 0.48], "900 K": [0.37, 0.37, 0.38, 0.52]}, "seebeck_mass_in_electron_masses": {"300 K": [0.69, 0.69, 0.69, 0.66], "600 K": [0.72, 0.72, 0.73, 0.72], "900 K": [0.76, 0.76, 0.76, 0.79]}, "highest_power_factor_over_relaxation_time_1e10_W_per_m_K2_s": {"300 K": null, "600 K": null, "900 K": 0.89}, "doping_at_that_power_factor_per_cm3": {"300 K": null, "600 K": null, "900 K": 1e+21}, "seebeck_coefficient_at_that_power_factor_microvolt_per_K": {"300 K": null, "600 K": null, "900 K": -11}, "overlap_of_these_bands_eV": 0.37}, "structure": {"cell": {"a": 18.301, "b": 4.721, "c": 8.862, "beta": 115.18}, "sites": [["Ba", "4i", 0.1451, 0, 0.0613], ["Mg", "4i", 0.0449, 0, 0.382], ["Mg", "4i", 0.3179, 0, 0.5521], ["Mg", "4i", 0.4099, 0, 0.3398], ["Sn", "4i", 0.198, 0, 0.6875], ["Sn", "4i", 0.4846, 0, 0.8217]], "relaxed_in": "r²SCAN", "starting_structure": "a calculated one from the Alexandria database"}, "ground_state": {"method": "r²SCAN", "program": "dft", "energy_above_hull_meV_per_atom": 16, "magnetic_order": "none"}, "notes_on_the_results": {"notes": ["The bands are r²SCAN's, corrected by a fit to HSE06's own levels at 48 k-points. Near the edges the fit misses a point that is left out of it by about 10 meV, on average.", "The bands have an overlap of 0.37 eV. A narrow gap or an overlap can change much with the method, and these results with it. HSE06 was made self-consistent on a thin k-mesh, which can widen a narrow gap by about 0.05 eV.", "Within 0.3 eV of their bottom, the conduction bands have minima at a point near k = (0.57, 0.5, −0.17) (4 valleys). Here k is in the reciprocal axes of the conventional cell. Valleys with a barrier of under 15 meV between them count as one. Where two bands cross, the interpolation can make the crossing look like a valley.", "The sums count the calculated bands' states within 1.2 eV of the band edges, with BoltzTraP2's limit on the Fermi function's argument (fd._FD_XMAX) set to 60. For the second set, our script finds the mean squared velocity at each energy in bins of 0.005 meV, on up to eight randomly shifted k-meshes.", "BoltzTraP2 interpolated the bands from 2,156 k-points that symmetry leaves distinct, and misses further points near the edges by about 4 meV. The crystal's lattice planes lie up to 8.3 Å apart, so each k-point near a band edge was put on a line of 12 across the zone, at right angles to those planes. As a check, the sums were repeated with lines of half as many, and with a Fourier series that is smoother from one line to the next, and on a coarser mesh of the interpolated bands, each time with other random shifts. That changes the given tables of Seebeck coefficients and conductivities by 3% or less, with a coefficient's size taken as at least 86 μV/K and at most 500. Any that it changes by over 5%, or doesn't give, is null, as is an axis's coefficient wherever its conductivity is. So is any mass or power factor that rests on one, or itself changes by over 10%, or whose best doping isn't settled.", "If the real crystal has a gap, even HSE06 may leave it too narrow or closed, since the structure was relaxed without one, which can move the bonds that set it.", "The undoped crystal's own electrons and holes change the coefficient by 10 μV/K or more up to 10²¹ per cm³ at 300 K, up to 10²¹ at 600 K and up to 10²¹ at 900 K, and the second set's often at heavier doping and lower temperature too. Those values, of which some even have their sign reversed, hang on the overlap, and on giving electrons and holes the same relaxation time.", "The undoped values hang on the overlap, and the coefficient above all on the assumption that electrons and holes have the same relaxation time.", "The highest power factor is sought among the dopings of 10¹⁷ to 10²¹ per cm³ that give the coefficient the carriers' own sign, and leave the Fermi level within 0.5 eV of the overlap. At 900 K it is still rising at one of those limits. At 900 K its coefficient is under 100 μV/K in size, so the carriers' own conduction of heat would leave a poor thermoelectric."]}, "run_times": {"this_property": ["r²SCAN+SOC single point with band energies, 14 runs (12 atoms, 160 k-points): from 26 s (bands at 4 k-points) to 68 s (bands at 96 k-points) on 16 vCPUs (AMD EPYC), summing to 12 min.", "Gaussian-process model of a hybrid's correction to the bands, 4 runs: 2 s each on 4 vCPUs (AMD EPYC), summing to 8 s.", "HSE06+SOC single point with band energies, 3 runs (12 atoms, 15 k-points, light settings): from 69 s (bands at 12 k-points) to 93 s (bands at 18 k-points) on 32 vCPUs (AMD EPYC), summing to 4.2 min.", "r²SCAN+SOC single point with band energies, 13 runs (12 atoms, 160 k-points): from 91 s to 4.8 min (both of those: bands at 103 k-points) on 16 vCPUs (Intel Xeon), summing to 38 min.", "BoltzTraP2, band interpolation and Boltzmann transport, 3 runs (12 atoms, 10 bands): from 39 s to 2.2 min (both of those: 2,156 irreducible k-points) on 4 vCPUs, summing to 4.0 min.", "BoltzTraP2, band interpolation and Boltzmann transport (12 atoms, 10 bands, 2,156 irreducible k-points): 91 s on 16 vCPUs (Intel Xeon).", "BoltzTraP2, band interpolation and search for valleys (12 atoms, 10 bands, 821 irreducible k-points): 34 s on 4 vCPUs (Intel Xeon).", "Together these used 16 vCPU-hours."]}}